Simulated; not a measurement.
{"formula": "ZrP2O6F2", "space_group": "P-3m1", "property": "effective masses", "method": {"name": "r²SCAN+rVV10 without spin–orbit coupling or phonons, as the bare bands' conductivity masses, averaged over each edge's carriers at 300 K", "program": "The DFT code and BoltzTraP2 26.3.1", "known_error": "In our tests against HSE06 with spin–orbit coupling, r²SCAN's mean masses were 8% off for the electrons of 12 semiconductors and 13% off for the holes of nine, which were mostly too light."}, "notes": ["A carrier's mass is the harmonic mean over directions.", "The distance to the next band is the least at one k-point, among the states within 0.1 eV of the edge.", "The remaining notes are on the crystal's structure and ground state.", "The gap in r²SCAN+rVV10 is typically 20 to 30% too narrow, by our tests."], "caution": "The crystal's structure or ground state is in some doubt; see the notes after the results.", "values": {"electron_mass_mₑ": 1.2, "electron_masses_by_direction_mₑ": {"in the ab plane": 0.84, "along c": 11}, "electron_density_of_states_mass_mₑ": 1.8, "effective_density_of_conduction_states_at_300_K_per_cm3": 5.8e+19, "conduction_bottom_at": "Γ", "distance_to_the_next_conduction_band_eV": 0.41, "hole_mass_mₑ": 2.4, "hole_masses_by_direction_mₑ": {"in the ab plane": 1.6, "along c": 48}, "hole_density_of_states_mass_mₑ": 3.7, "effective_density_of_valence_states_at_300_K_per_cm3": 1.8e+20, "valence_top_at": "Γ", "distance_to_the_next_valence_band_eV": 0.35}, "structure": {"cell": {"a": 5.464, "c": 5.695}, "sites": [["Zr", "1a", 0, 0, 0], ["P", "2d", "1/3", "2/3", 0.2771], ["O", "6i", 0.1796, 0.8204, 0.2067], ["F", "2d", "1/3", "2/3", 0.549]], "relaxed_in": "r²SCAN+rVV10", "starting_structure": "a calculated one, made by putting other elements into a structure from the Materials Project or the Crystallography Open Database and relaxing it with the learned potential PET-OMat"}, "ground_state": {"method": "r²SCAN+rVV10", "program": "dft", "energy_above_hull_meV_per_atom": 0, "magnetic_order": "none"}, "notes_on_the_results": {"notes": ["The remaining notes are on the crystal's structure and ground state.", "The crystal's relaxation moved far from the starting structure."]}, "run_times": {"this_property": ["r²SCAN+rVV10 single point with band energies, 2 runs (11 atoms, 72 k-points): 9 s (bands at 62 k-points) and 12 s (bands at 85 k-points) on 4 vCPUs (AMD EPYC).", "r²SCAN+rVV10 single point with band energies, 3 runs (11 atoms, 72 k-points): from 7 s (bands at 95 k-points) to 7 s (bands at 320 k-points) on 16 vCPUs (AMD EPYC), summing to 21 s.", "BoltzTraP2, band interpolation and Boltzmann transport (11 atoms, 3 bands, 222 irreducible k-points): 6 s on 4 vCPUs (AMD EPYC).", "Together these used 7.4 vCPU-minutes."]}}